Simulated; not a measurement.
{"formula": "Sr12Al14O33", "space_group": "I-4", "property": "piezoelectric response", "method": {"name": "r²SCAN, from the Berry phases and stresses of strained cells, the Born charges and the vibrations at Γ, at 0 K", "program": "dft", "known_error": "In our tests of r²SCAN on three crystals like wurtzite, d₃₃ was 2 to 20% from the measured one, and a soft crystal's coefficients, or those whose electrons' and atoms' parts largely cancel, can be much further off."}, "notes": ["The remaining notes are on the crystal's structure and ground state.", "The gap in r²SCAN is typically 20 to 30% too narrow, by our tests."], "values": {"largest_longitudinal_e_C_per_m2": null, "largest_longitudinal_d_pC_per_N": null, "largest_shear_d_pC_per_N": null, "size_of_hydrostatic_d_pC_per_N": null, "largest_longitudinal_g_mV_m_per_N": null, "largest_thickness_coupling_k2_percent": null, "largest_shear_thickness_coupling_k2_percent": null, "largest_clamped_film_e31f_C_per_m2": null, "largest_harvesting_figure_GPa": null, "e_C_per_m2": null, "d_pC_per_N": null}, "structure": {"cell": {"a": 12.345, "c": 12.265}, "sites": [["Sr", "4e", 0, 0, 0.3147], ["Sr", "4f", 0, 0.5, 0.5199], ["Sr", "8g", 0.1054, 0.2427, 0.1176], ["Sr", "8g", 0.1392, 0.7598, 0.6214], ["Al", "2a", 0, 0, 0], ["Al", "2c", 0, 0.5, 0.25], ["Al", "8g", 0.0127, 0.766, 0.8553], ["Al", "8g", 0.0187, 0.7299, 0.3889], ["Al", "8g", 0.1269, 0.2514, 0.6236], ["O", "2b", 0, 0, 0.5], ["O", "8g", 0.0366, 0.2044, 0.7231], ["O", "8g", 0.0415, 0.2977, 0.5182], ["O", "8g", 0.0412, 0.8902, 0.9193], ["O", "8g", 0.0513, 0.598, 0.34], ["O", "8g", 0.0701, 0.3182, 0.9314], ["O", "8g", 0.0631, 0.1957, 0.3035], ["O", "8g", 0.1439, 0.7114, 0.8285], ["O", "8g", 0.1511, 0.7805, 0.4169]], "relaxed_in": "r²SCAN", "starting_structure": "a calculated one from the Materials Project"}, "ground_state": {"method": "r²SCAN", "program": "dft", "energy_above_hull_meV_per_atom": 18, "magnetic_order": "none"}, "notes_on_the_results": {"notes": ["No reliable coefficients were found. A vibration at Γ is imaginary, at 35i cm⁻¹, so in r²SCAN the crystal would distort, unless zero-point motion or heat holds it. The response to a strain is given only at a minimum. That vibration's kinetic energy is 61% O and 38% Sr."]}, "run_times": {"this_property": ["r²SCAN DFPT Γ-point phonons, permittivity and Born charges with their ground state (59 atoms, 3×3×3 k-mesh, further k-points of its own for the field's response): 15 s on one H100 GPU."]}}